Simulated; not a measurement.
{"formula": "HfGe2", "space_group": "Cmcm", "property": "electron–phonon coupling and superconductivity", "method": {"name": "Harmonic phonons and their coupling to the electrons by linear response in r²SCAN, without spin–orbit coupling, and then the isotropic Eliashberg equations, with an assumed μ* of 0.13, the conventional value (arXiv:cond-mat/9604124), which we take at the phonons' root mean square energy", "program": "dft", "known_error": "In our tests on 39 superconductors it gave 0.3 to 5.5 times the measured transition temperature, and typically 1.3 times, on 20 its λ was typically 1.5 times the value inferred from experiment, and a few metals that hardly superconduct, or don't, got transitions of up to 12 K."}, "notes": ["The mesh of phonons stands for a supercell 11 Å wide. The electrons' smearing of 0.4 eV, with which the phonons were calculated, can hide a weak charge-density wave. For the sums over the Fermi surface, the phonons and their coupling were interpolated onto a much denser mesh.", "A transition temperature of zero means that none was found down to 0.1 K."], "caution": "Some of these results are doubtful; see the notes after them.", "values": {"electron_phonon_coupling_lambda": 0.34, "lambda_by_the_element_that_moves": {"Hf": 0.14, "Ge": 0.2}, "three_lowest_branches_share_of_lambda_percent": 20, "most_strongly_coupled_share_of_the_zone_that_gives_half_of_lambda_percent": 32, "superconducting_temperature_K": 0.0, "superconducting_temperature_at_other_mu_star_K": {"0.10": 0.22, "0.16": 0}, "superconducting_temperature_anisotropic_K": 0.0, "sommerfeld_coefficient_with_phonon_enhancement_mJ_per_K2_per_mol_of_formula_units": 2.5, "states_of_both_spins_at_fermi_level_per_eV_per_atom": 0.26, "plasma_energy_eV": 3.9, "root_mean_square_fermi_speed_1e6_m_per_s": 0.63, "coupling_weighted_logarithmic_mean_phonon_energy_meV": 16, "coupling_weighted_root_mean_square_phonon_energy_meV": 19, "lambda_times_mean_square_phonon_energy_meV2": 120, "phonon_energy_below_which_half_of_lambda_lies_meV": 16, "highest_phonon_energy_meV": 31}, "measured": ["Measured: superconducting temperature 2.2 K."], "structure": {"cell": {"a": 3.788, "b": 15.046, "c": 3.747}, "sites": [["Hf", "4c", 0, 0.1065, 0.25], ["Ge", "4c", 0, 0.4409, 0.25], ["Ge", "4c", 0, 0.7499, 0.25]], "relaxed_in": "r²SCAN", "starting_structure": "a measured one from the Crystallography Open Database"}, "ground_state": {"method": "r²SCAN", "program": "dft", "energy_above_hull_meV_per_atom": 0, "magnetic_order": "none"}, "notes_on_the_results": {"notes": ["With an eighth of the points on the mesh for the Fermi surface, λ comes out 6% lower. That is usually mostly the coarser mesh's own error, and no error bar. The full mesh's density of states is within 3% of the converged one. The phonons' own mesh wasn't refined. The phonons were calculated directly at none of the wavevectors that would double the primitive cell, so an instability there could be missed."]}, "run_times": {"this_property": ["r²SCAN single point, 2 runs (6 atoms): 8 s (100 k-points) and 14 s (800 k-points) on 4 vCPUs.", "r²SCAN relaxation (6 atoms, 384 k-points, 4 steps): 18 s on 4 vCPUs (Intel Xeon Platinum 8488C).", "r²SCAN DFPT electron–phonon coupling with its ground state, Boltzmann resistivity and Eliashberg equations (6 atoms, 405 k-points, 15-point q-mesh, 7,680-point fine k- and q-mesh): 91 min on 60 vCPUs (Intel Xeon).", "Together these used 91 vCPU-hours."]}}